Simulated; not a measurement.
{"formula": "HgCdZnF6", "space_group": "P-31c", "property": "Bader charges", "method": {"name": "r²SCAN, with Bader's analysis of the density", "program": "our DFT code", "known_error": "In our tests on over 100 crystals, our DFT code's and VASP's mean charges of an element differed by 0.01 e in the median, and by about 0.3 e at most, in perchlorates, where our DFT code's match a calculation with all the electrons."}, "notes": ["A Bader charge is not an oxidation state: in a salt it's usually smaller, and in an alloy it also counts how the atoms share the space.", "Our own script averages the atoms' charges, and gives any maximum of the density on a bond between two like atoms of a non-metal or metalloid to those atoms.", "The values leave out spin–orbit coupling.", "The remaining notes are on the crystal's structure and ground state.", "The gap of a halide in r²SCAN is typically 25 to 35% too narrow, by our tests.", "With spin–orbit coupling a gap in r²SCAN is usually too narrow, so it needn't be nearer the real one than the gap without."], "structure": {"cell": {"a": 5.623, "c": 9.17}, "sites": [["Hg", "2c", "1/3", "2/3", 0.25], ["Cd", "2b", 0, 0, 0], ["Zn", "2d", "2/3", "1/3", 0.25], ["F", "12i", 0.0378, 0.3564, 0.6295]], "relaxed_in": "r²SCAN", "starting_structure": "a calculated one from the Alexandria database"}, "values": {"mean_charges_e": {"Hg": 1.34, "Cd": 1.54, "Zn": 1.52, "F": -0.73}, "mean_basin_volumes_Å3": {"Hg": 18.5, "Cd": 14.7, "Zn": 8.5, "F": 14.0}}, "ground_state": {"method": "r²SCAN", "program": "our DFT code", "energy_above_hull_meV_per_atom": 53, "magnetic_order": "none"}, "run_times": {"this_property": ["Our DFT code, r²SCAN single point with Bader charges (18 atoms, 196 k-points): 46 s on 4 vCPUs (Intel Xeon)."]}}